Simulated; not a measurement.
{"material": "amorphous SiO₂/largely crystalline HfO₂ with an oxide layer of 50% Ba and 50% Mg, at 10.9×10¹⁴ cations/cm²", "family": "thinner and thicker dipole layers between amorphous silica and largely crystalline hafnia", "design": {"dopant": "Ba", "codopant": "Mg", "share": 50, "cations": 12}, "added_cations_1e14_per_cm2": {"Ba": 5.44, "Mg": 5.44}, "method": "Learned potentials made this structure. NEP89 quenched the two films, and PET-MAD relaxed them, and then, with every mass set to 25 u, melted the middle of the stack at 5000 K, held it at 3200 K for 4.5 ps, cooled it to 1400 K in 9 ps and then to 100 K, and relaxed it. r²SCAN at 500 eV (PAW, Γ point, dipole correction) then relaxed it for up to 12 steps, towards 0.12 eV/Å. Atoms tagged 0 stayed where the potentials put them, and those tagged 2 moved as one body. The undoped stacks' and crystalline oxides' values were calculated beforehand in the DFT code, with the same PAW files. A threshold shift is the vacuum step of a blank, which is the same stack with a layer of HfO₂, less this stack's. The blank's layer has as many cations as this one. What HSE06 adds to the blank is taken from a blank with eight. No cell was tested for whether bonds still join the silica to the hafnia.", "check_against_measurements": "At this dose the method failed its check. With La, Al and Y, mean shifts from the blank were 0.37 V off, where predicting no shift gives 0.29, though the three came out in the measured order. From the stack with no layer, which wasn't the check's zero, they were 0.20 V off. The measured values were interpolated or scaled from other doses, and the other elements and quantities are unchecked at this one. No measured shift was compared for Ba. Measured with Mg alone, in other stacks: −0.2 V (Ritzenthaler et al., ICICDT 2015) and −0.5 V (Sato et al., VLSI Symposium 2008), both at unknown doses.", "limits": "There is no silicon channel, gate metal or fixed charge, and the layer was put at the interface by hand. The potentials have no explicit long-range electrostatics. PET-MAD's energies favour large dipoles more than r²SCAN's do, so it probably exaggerates differences between layers. The slab's free faces can set its gap. The melt's height is fixed by an assumed volume for each oxide, which the added thickness mostly repeats.", "note": "This is one small glass. Its step scatters from glass to glass by 0.6 to 1.2 V, depending on the layer, so only the mean of many is a prediction. A state's shares are as the DFT code divides it among the atoms, and another division would give other shares.", "zero_of_the_shifts": "The blank only adds HfO₂ to HfO₂, which should shift nothing, yet its vacuum step lies 0.41 ± 0.05 V from that of the stack with no layer, for an unknown cause. So the zero of these shifts is unsure by about that much, and those from the blank were mostly more negative than the measured ones.", "threshold_shift_of_all_cells_V": {"mean": -1.386, "standard_error": 0.094, "cells": 127, "mean_from_the_stack_with_no_layer": -0.976}, "r2SCAN": {"vacuum_step_hafnia_less_silica_eV": 0.993, "slab_gap_eV": 2.845, "highest_filled_state_shares": {"O": 0.91, "Si": 0.0, "Hf": 0.02, "Mg": 0.02, "Ba": 0.05}, "lowest_empty_state_shares": {"O": 0.61, "Si": 0.28, "Hf": 0.0, "Mg": 0.09, "Ba": 0.01}, "threshold_shift_V": -2.339, "largest_force_left_eV_per_angstrom": 0.036, "dopants": {"Ba": {"effective_coordination_number": 4.3, "oxygen_bond_angstrom": 2.618, "share_of_its_oxygens_on_Si": 0.37, "share_of_its_oxygens_on_Hf": 0.47}, "Mg": {"effective_coordination_number": 3.87, "oxygen_bond_angstrom": 1.984, "share_of_its_oxygens_on_Si": 0.45, "share_of_its_oxygens_on_Hf": 0.35}}, "Si_O_Si_bridges": 43, "oxygens_on_one_Si": 10, "O_O_bonds": 0}, "HSE06_on_that_structure": {"vacuum_step_hafnia_less_silica_eV": 0.983, "slab_gap_eV": 3.757}, "structure_from_the_learned_potentials": {"cell_angstrom": [10.5, 10.5, 30.0], "elements": "O Si Si Si O O O Si O O O O O O O Si O O Si Si O O Si O O Si O O Si O Si O Si O Si O O O Si O O O O O Si Si O O O Si O O O O Si O O Si O O O O O Si O Si O Si Si Si O O O O Hf O O O Hf Hf O Hf O Hf Hf O O Hf O O O O Hf O O O O Hf Hf O O O Hf O O Hf O O O O Hf O Hf Hf O O Hf Hf Hf O O O O O O O O O Hf O O Hf Hf Hf Hf O O O O Hf O O O O Mg Ba O O O O O Ba O O Ba O Mg Ba O O Mg Mg O O Ba Mg Ba Mg", "tags": "000101011001010100111011011100010111100000010000100101010111101011000101121212111112222212121112122222221121222112121211212212111121221211222111111111111111111111111111", "positions_angstrom": [[7.743, 0.365, 5.519], [9.655, 6.299, 8.138], [7.18, 1.645, 6.394], [8.811, 6.835, 11.164], [1.966, 5.513, 5.721], [2.523, 2.946, 13.28], [10.245, 7.582, 7.353], [2.339, 9.278, 10.277], [1.055, 10.195, 10.75], [6.762, 8.245, 5.325], [7.498, 1.3, 7.972], [9.629, 1.479, 10.365], [8.402, 5.485, 7.487], [6.018, 9.726, 12.321], [0.429, 5.288, 8.06], [9.093, 1.671, 11.895], [3.124, 0.401, 6.746], [3.268, 7.054, 7.484], [2.905, 7.007, 12.124], [1.256, 2.954, 12.352], [8.037, 5.507, 11.631], [9.973, 4.476, 5.768], [4.096, 4.872, 10.482], [8.011, 8.187, 11.556], [5.882, 6.712, 7.312], [0.442, 5.839, 12.927], [8.485, 0.197, 12.361], [7.269, 10.189, 10.068], [1.796, 0.036, 7.616], [5.55, 1.588, 6.195], [4.544, 6.226, 8.07], [2.162, 7.774, 10.892], [3.195, 3.532, 8.162], [9.172, 6.768, 9.596], [1.112, 1.439, 16.391], [1.623, 3.006, 16.523], [10.061, 5.43, 14.185], [1.057, 1.199, 8.51], [6.973, 10.341, 8.521], [4.412, 6.795, 5.185], [4.245, 4.676, 7.688], [9.366, 8.758, 5.334], [4.045, 2.17, 8.271], [5.294, 3.939, 10.909], [7.913, 9.271, 5.914], [8.308, 4.665, 6.09], [7.144, 5.593, 5.286], [2.264, 9.379, 8.661], [1.532, 0.839, 14.937], [2.872, 6.86, 5.906], [5.365, 10.351, 8.163], [4.639, 6.23, 9.68], [7.734, 9.245, 7.563], [3.72, 9.829, 10.94], [6.051, 6.814, 5.7], [1.55, 2.256, 10.907], [7.751, 3.126, 6.064], [7.43, 9.68, 11.581], [10.362, 2.098, 12.844], [4.149, 7.874, 12.651], [1.811, 6.692, 13.329], [1.903, 3.441, 7.15], [10.186, 6.955, 12.014], [0.908, 4.65, 6.627], [2.908, 4.117, 9.662], [4.406, 9.496, 12.411], [0.64, 10.018, 6.644], [0.274, 8.526, 6.153], [4.538, 0.976, 7.313], [0.708, 1.168, 10.09], [1.712, 7.989, 5.516], [8.007, 2.83, 12.068], [0.764, 5.756, 19.0], [2.186, 5.818, 22.993], [9.868, 2.286, 20.658], [10.159, 2.323, 22.787], [7.285, 0.325, 17.335], [2.187, 9.319, 22.996], [4.679, 2.346, 20.664], [4.605, 5.795, 20.75], [5.87, 5.605, 19.186], [9.917, 5.881, 20.585], [8.787, 0.509, 20.707], [3.652, 9.318, 24.394], [6.317, 0.575, 23.292], [7.432, 2.326, 22.994], [4.904, 5.824, 22.81], [6.317, 7.573, 23.292], [4.663, 2.041, 15.51], [4.947, 0.572, 24.766], [2.953, 7.482, 17.384], [7.763, 4.075, 24.81], [9.904, 9.235, 20.603], [6.062, 4.047, 21.195], [0.786, 4.139, 21.166], [7.429, 9.324, 22.997], [2.153, 0.638, 17.399], [3.652, 2.317, 24.394], [8.909, 2.323, 24.374], [10.201, 7.573, 24.741], [7.761, 0.576, 24.809], [10.158, 5.822, 22.787], [3.651, 5.818, 24.392], [4.904, 9.323, 22.811], [0.797, 7.523, 21.066], [2.02, 0.583, 19.421], [2.504, 7.567, 24.81], [8.403, 5.788, 18.943], [2.504, 4.068, 24.81], [4.948, 7.569, 24.767], [1.072, 0.568, 23.275], [6.039, 7.528, 21.085], [2.19, 7.646, 19.249], [1.072, 4.068, 23.272], [3.502, 0.687, 20.874], [2.504, 0.568, 24.815], [7.331, 4.081, 19.598], [8.909, 5.822, 24.374], [2.051, 4.055, 19.622], [3.494, 4.034, 21.074], [10.203, 4.07, 24.743], [8.798, 4.132, 20.959], [10.2, 0.573, 24.742], [4.948, 4.072, 24.768], [3.543, 7.587, 20.803], [4.905, 2.325, 22.811], [6.034, 0.648, 21.138], [8.745, 7.527, 20.818], [4.635, 9.4, 20.73], [0.793, 9.3, 19.123], [2.187, 2.317, 22.996], [7.15, 7.596, 19.318], [1.072, 7.569, 23.272], [8.908, 9.322, 24.374], [7.271, 0.65, 19.305], [7.431, 5.823, 22.995], [6.244, 7.442, 17.438], [8.494, 2.446, 19.089], [7.762, 7.572, 24.809], [6.317, 4.074, 23.293], [10.157, 9.323, 22.787], [0.82, 2.359, 19.293], [0.765, 0.532, 21.125], [3.357, 2.535, 18.982], [9.118, 9.887, 17.142], [1.562, 5.571, 16.297], [3.317, 9.439, 19.156], [3.78, 10.257, 13.616], [3.262, 5.675, 19.171], [5.989, 9.422, 19.273], [8.559, 9.141, 18.922], [7.461, 1.966, 15.612], [10.043, 1.056, 16.58], [9.429, 8.578, 15.746], [8.243, 6.455, 16.184], [0.701, 4.487, 12.061], [3.634, 2.892, 16.979], [0.242, 9.491, 14.001], [6.026, 2.392, 19.129], [7.292, 4.396, 14.721], [4.602, 6.191, 17.636], [8.524, 4.441, 13.319], [3.421, 5.52, 11.812], [3.985, 4.795, 16.439], [4.817, 4.332, 14.152], [3.233, 1.43, 14.329], [4.62, 9.607, 16.906], [7.118, 4.015, 10.853]]}, "structure_after_r2SCAN": {"cell_angstrom": [10.5, 10.5, 30.0], "elements": "O Si Si Si O O O Si O O O O O O O Si O O Si Si O O Si O O Si O O Si O Si O Si O Si O O O Si O O O O O Si Si O O O Si O O O O Si O O Si O O O O O Si O Si O Si Si Si O O O O Hf O O O Hf Hf O Hf O Hf Hf O O Hf O O O O Hf O O O O Hf Hf O O O Hf O O Hf O O O O Hf O Hf Hf O O Hf Hf Hf O O O O O O O O O Hf O O Hf Hf Hf Hf O O O O Hf O O O O Mg Ba O O O O O Ba O O Ba O Mg Ba O O Mg Mg O O Ba Mg Ba Mg", "tags": "000101011001010100111011011100010111100000010000100101010111101011000101121212111112222212121112122222221121222112121211212212111121221211222111111111111111111111111111", "positions_angstrom": [[7.743, 0.365, 5.519], [9.655, 6.299, 8.138], [7.18, 1.645, 6.394], [8.743, 6.795, 11.158], [1.966, 5.513, 5.721], [2.383, 2.828, 13.359], [10.245, 7.582, 7.353], [2.284, 9.248, 10.29], [0.994, 10.164, 10.716], [6.762, 8.245, 5.325], [7.498, 1.3, 7.972], [9.58, 1.448, 10.371], [8.402, 5.485, 7.487], [5.935, 9.631, 12.299], [0.429, 5.288, 8.06], [9.033, 1.624, 11.914], [3.124, 0.401, 6.746], [3.268, 7.054, 7.484], [2.79, 6.984, 12.169], [1.165, 2.876, 12.374], [7.937, 5.493, 11.63], [9.973, 4.476, 5.768], [4.049, 4.88, 10.493], [7.962, 8.161, 11.528], [5.882, 6.712, 7.312], [0.317, 5.764, 12.94], [8.39, 0.159, 12.35], [7.226, 10.172, 10.063], [1.796, 0.036, 7.616], [5.55, 1.588, 6.195], [4.544, 6.226, 8.07], [2.101, 7.738, 10.888], [3.195, 3.532, 8.162], [9.141, 6.744, 9.586], [0.612, 1.284, 16.437], [1.029, 2.866, 16.55], [9.867, 5.401, 14.164], [1.057, 1.199, 8.51], [6.973, 10.341, 8.521], [4.412, 6.795, 5.185], [4.245, 4.676, 7.688], [9.366, 8.758, 5.334], [4.045, 2.17, 8.271], [5.223, 3.906, 10.875], [7.913, 9.271, 5.914], [8.308, 4.665, 6.09], [7.144, 5.593, 5.286], [2.264, 9.379, 8.661], [1.223, 0.624, 15.063], [2.872, 6.86, 5.906], [5.365, 10.351, 8.163], [4.617, 6.23, 9.676], [7.734, 9.245, 7.563], [3.651, 9.803, 10.962], [6.051, 6.814, 5.7], [1.508, 2.239, 10.907], [7.751, 3.126, 6.064], [7.35, 9.64, 11.577], [10.321, 1.983, 12.842], [3.985, 7.891, 12.74], [1.692, 6.604, 13.347], [1.903, 3.441, 7.15], [10.119, 6.891, 11.996], [0.908, 4.65, 6.627], [2.868, 4.137, 9.638], [4.313, 9.494, 12.452], [0.64, 10.018, 6.644], [0.274, 8.526, 6.153], [4.538, 0.976, 7.313], [0.663, 1.148, 10.095], [1.712, 7.989, 5.516], [7.977, 2.808, 12.091], [0.016, 5.671, 19.156], [1.386, 5.738, 23.161], [9.124, 2.218, 20.813], [9.359, 2.243, 22.954], [6.678, 0.21, 17.509], [1.387, 9.239, 23.164], [3.917, 2.265, 20.833], [3.826, 5.719, 20.925], [5.138, 5.565, 19.385], [9.156, 5.793, 20.747], [8.026, 0.451, 20.859], [2.853, 9.238, 24.561], [5.517, 0.495, 23.459], [6.632, 2.246, 23.162], [4.104, 5.744, 22.977], [5.517, 7.493, 23.46], [4.181, 1.992, 15.813], [4.148, 0.492, 24.934], [2.231, 7.414, 17.535], [6.963, 3.995, 24.978], [9.156, 9.146, 20.775], [5.269, 3.959, 21.352], [-0.005, 4.051, 21.315], [6.63, 9.244, 23.164], [1.511, 0.535, 17.58], [2.852, 2.237, 24.561], [8.109, 2.243, 24.542], [9.402, 7.493, 24.909], [6.961, 0.496, 24.977], [9.358, 5.742, 22.954], [2.852, 5.738, 24.559], [4.104, 9.243, 22.978], [0.015, 7.452, 21.2], [1.276, 0.5, 19.592], [1.704, 7.487, 24.978], [7.665, 5.683, 19.106], [1.705, 3.988, 24.977], [4.148, 7.489, 24.934], [0.273, 0.488, 23.442], [5.249, 7.467, 21.252], [1.436, 7.577, 19.397], [0.273, 3.988, 23.439], [2.731, 0.614, 21.043], [1.704, 0.488, 24.982], [6.563, 4.007, 19.79], [8.109, 5.742, 24.542], [1.303, 3.98, 19.801], [2.71, 3.958, 21.254], [9.403, 3.99, 24.91], [8.013, 4.033, 21.133], [9.4, 0.493, 24.91], [4.148, 3.992, 24.936], [2.757, 7.496, 20.963], [4.105, 2.245, 22.978], [5.26, 0.561, 21.288], [7.964, 7.426, 20.997], [3.874, 9.313, 20.9], [0.026, 9.242, 19.254], [1.387, 2.237, 23.164], [6.403, 7.509, 19.515], [0.272, 7.489, 23.44], [8.108, 9.242, 24.542], [6.531, 0.528, 19.492], [6.632, 5.743, 23.162], [5.562, 7.358, 17.581], [7.77, 2.396, 19.171], [6.963, 7.492, 24.976], [5.517, 3.994, 23.46], [9.358, 9.243, 22.954], [0.074, 2.277, 19.436], [-0.012, 0.451, 21.275], [2.623, 2.482, 19.152], [8.527, 9.768, 17.352], [0.946, 5.458, 16.462], [2.569, 9.351, 19.333], [3.754, 10.331, 13.634], [2.52, 5.588, 19.31], [5.244, 9.333, 19.429], [7.827, 9.042, 19.12], [7.118, 2.269, 16.406], [9.524, 0.861, 16.495], [8.893, 8.406, 16.015], [7.593, 6.411, 16.417], [0.631, 4.413, 12.097], [3.037, 2.84, 17.166], [-0.305, 9.361, 14.302], [5.299, 2.298, 19.282], [6.969, 4.402, 14.782], [3.905, 6.144, 17.812], [8.263, 4.445, 13.43], [3.375, 5.523, 11.821], [3.396, 4.735, 16.586], [4.436, 4.237, 14.387], [2.925, 1.31, 14.491], [3.986, 9.584, 17.065], [7.047, 3.964, 10.908]]}, "run_times": ["melt and quench of 2 cells with the learned potential PET-MAD, 64 runs (168 atoms): 2,081 to 5,093 s each on 4 vCPUs (AMD EPYC, Intel Xeon).", "r²SCAN relaxation, 127 runs (168 atoms): 87 to 958 s each on 16 vCPUs (AMD EPYC, Intel Xeon).", "HSE06 single point, 4 runs (168 atoms): 447 to 773 s each on 16 vCPUs (AMD EPYC, Intel Xeon)."]}